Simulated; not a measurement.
{"formula": "CaVSi4O11", "space_group": "Pna2_1", "property": "electric field gradients and quadrupole couplings", "method": {"name": "r²SCAN+U (U = 1 eV on V)", "program": "dft", "known_error": "In our tests on 74 crystals, none a known magnet or with a U, 83 quadrupole couplings lay typically 10% from the measured ones, but small ones can be far off, and in four salts with nearly degenerate d orbitals Fe's Mössbauer splittings were mostly 1.6 to 3 times too large."}, "notes": ["The gradients are for atoms at rest. Vzz is the tensor's principal value of largest size. A coupling is the size of eQVzz/h, for the isotope's tabulated quadrupole moment Q (Stone, IAEA, INDC(NDS)-0833, 2021). A site's number counts its element's sites in the structure's order.", "The gradients are those of the magnetic state, whose order, uneven filling of the orbitals or slight distortion can give a site a gradient or an asymmetry that the structure's symmetry forbids. Where it makes a site's atoms differ, the largest is given. An NQR line leaves out the hyperfine field of that order, which would split it.", "The remaining notes are on the crystal's structure and ground state.", "r²SCAN+U can choose the wrong magnetic order, or give one to a crystal that really has none.", "A U can give moments to a compound with one d electron that really has none, as it does the metal SrVO₃, and VO₂, whose ions really pair."], "caution": "Some of these results are doubtful; see the notes after them.", "values": {"sites": {"Ca": {"Vzz_1e21_V_per_m2": -1.64, "asymmetry": 0.4, "isotope": "43Ca", "quadrupole_coupling_size_MHz": 1.62, "highest_NQR_line_MHz": 0.34}, "V": {"Vzz_1e21_V_per_m2": 7.41, "asymmetry": 0.13, "Vzz_axis": "towards a neighbouring O", "isotope": "51V", "quadrupole_coupling_size_MHz": 9.32, "highest_NQR_line_MHz": 1.99}, "Si1": {"Vzz_1e21_V_per_m2": 2.15, "asymmetry": 0.19}, "Si2": {"Vzz_1e21_V_per_m2": 2.24, "asymmetry": 0.46}, "Si3": {"Vzz_1e21_V_per_m2": -1.62, "asymmetry": 0.86}, "Si4": {"Vzz_1e21_V_per_m2": -1.7, "asymmetry": 0.71}, "O1": {"Vzz_1e21_V_per_m2": 5.96, "asymmetry": 0.49, "isotope": "17O", "quadrupole_coupling_size_MHz": 3.69, "highest_NQR_line_MHz": 1.06}, "O2": {"Vzz_1e21_V_per_m2": 7.55, "asymmetry": 0.76, "isotope": "17O", "quadrupole_coupling_size_MHz": 4.68, "highest_NQR_line_MHz": 1.29}, "O3": {"Vzz_1e21_V_per_m2": 5.69, "asymmetry": 0.68, "isotope": "17O", "quadrupole_coupling_size_MHz": 3.52, "highest_NQR_line_MHz": 0.983}, "O4": {"Vzz_1e21_V_per_m2": 8.54, "asymmetry": 0.26, "isotope": "17O", "quadrupole_coupling_size_MHz": 5.28, "highest_NQR_line_MHz": 1.57}, "O5": {"Vzz_1e21_V_per_m2": -1.25, "asymmetry": 0.1, "isotope": "17O", "quadrupole_coupling_size_MHz": 0.775, "highest_NQR_line_MHz": 0.232}, "O6": {"Vzz_1e21_V_per_m2": 8.57, "asymmetry": 0.24, "isotope": "17O", "quadrupole_coupling_size_MHz": 5.31, "highest_NQR_line_MHz": 1.57}, "O7": {"Vzz_1e21_V_per_m2": 7.98, "asymmetry": 0.35, "isotope": "17O", "quadrupole_coupling_size_MHz": 4.94, "highest_NQR_line_MHz": 1.45}, "O8": {"Vzz_1e21_V_per_m2": 5.82, "asymmetry": 0.56, "isotope": "17O", "quadrupole_coupling_size_MHz": 3.6, "highest_NQR_line_MHz": 1.02}, "O9": {"Vzz_1e21_V_per_m2": 7.86, "asymmetry": 0.4, "isotope": "17O", "quadrupole_coupling_size_MHz": 4.87, "highest_NQR_line_MHz": 1.42}, "O10": {"Vzz_1e21_V_per_m2": 5.69, "asymmetry": 0.54, "isotope": "17O", "quadrupole_coupling_size_MHz": 3.52, "highest_NQR_line_MHz": 1.0}, "O11": {"Vzz_1e21_V_per_m2": 8.8, "asymmetry": 0.11, "isotope": "17O", "quadrupole_coupling_size_MHz": 5.45, "highest_NQR_line_MHz": 1.63}}}, "structure": {"cell": {"a": 9.527, "b": 12.162, "c": 8.983}, "sites": [["Ca", "4a", 0.2186, 0.0866, 0.0008], ["V", "4a", 0.0284, 0.0131, 0.302], ["Si", "4a", 0.0173, 0.7392, 0.6729], ["Si", "4a", 0.0247, 0.7417, 0.336], ["Si", "4a", 0.2322, 0.3366, 0.6748], ["Si", "4a", 0.2413, 0.3353, 0.3348], ["O", "4a", 0.041, 0.1381, 0.8423], ["O", "4a", 0.0583, 0.6924, 0.5049], ["O", "4a", 0.048, 0.1401, 0.1641], ["O", "4a", 0.0811, 0.3445, 0.7587], ["O", "4a", 0.093, 0.0492, 0.4567], ["O", "4a", 0.094, 0.3461, 0.2437], ["O", "4a", 0.1665, 0.736, 0.7597], ["O", "4a", 0.1757, 0.9499, 0.8307], ["O", "4a", 0.1783, 0.7392, 0.2581], ["O", "4a", 0.1876, 0.9527, 0.1805], ["O", "4a", 0.2025, 0.3019, 0.5042]], "relaxed_in": "r²SCAN+U (U = 1 eV on V)", "starting_structure": "a calculated one from the Materials Project"}, "ground_state": {"method": "r²SCAN+U", "program": "dft", "energy_above_hull_meV_per_atom": 59, "magnetic_order": "antiferromagnetic", "kind_of_order_is_decided_in_this_method": false}, "notes_on_the_results": {"notes": ["Among the atoms of V, Vzz lies along 4 different directions.", "By Löwdin's projections, V's d orbitals hold 3.26 electrons, and dxy + dx²−y² − (dxz + dyz)/2 − dz² is +0.24, with z along the axis of Vzz. These counts move charge from anions to cations, so they compare only between sites with like neighbours, and to about 0.03 electron. A positive imbalance makes Vzz more positive, but uneven p orbitals, which aren't counted, often outweigh it.", "Where the asymmetry is near 1, Vzz's sign and axis say little.", "The remaining notes are on the crystal's structure and ground state.", "The magnetic order is undecided, since the lowest states are too close to rank with confidence.", "The gap depends on the order: in r²SCAN+U and on the same k-points, another state, with a net moment of 1.0 μB per formula unit, has a gap that is 0.07 eV narrower.", "The electrons with a U may settle in several states, and this is the lowest that a search found in this cell."]}, "run_times": {"this_property": ["r²SCAN+U single point with electric field gradients (68 atoms, 36 k-points, spin-polarised): 4.1 min on 16 vCPUs (AMD EPYC).", "r²SCAN+U single point (68 atoms, 36 k-points, spin-polarised): 4.7 min on 16 vCPUs (AMD EPYC).", "Together these used 2.3 vCPU-hours."]}}